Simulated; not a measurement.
{"formula": "AgIn3As2S2", "space_group": "P-4m2", "property": "phonon spectrum", "method": {"name": "harmonic phonons by finite displacements in r²SCAN+rVV10", "program": "The DFT code for the forces and phonopy 4.13 for the interpolation, with our own scripts for the force constants and sums", "known_error": "In our tests of r²SCAN on insulators without moments, the highest optical frequency at Γ, without any longitudinal shift, was typically 1.3% from the measured one (91 crystals) and the entropy at 298 K 1.2% (62), with nine in ten within about 6 and 4%, but one soft polar mode was 30% too low."}, "notes": ["The force constants are from frozen waves at 8 distinct wavevectors, on a superlattice that is at least 11 Å across. The softest waves were calculated again with more k-points.", "The band gap in r²SCAN+rVV10 is too small for Born charges, so the LO–TO splitting is left out near Γ, and the top of each band of modes may be too low. So may the highest frequency, and any gap between the bands may be too wide or not be real.", "The sums over the modes are given whether or not the crystal survives to each temperature, and leave out anharmonicity and thermal expansion.", "An instability between the calculated wavevectors could be missed, as could a weak one to a uniform strain.", "The Debye temperature is that of a Debye spectrum with the same mean frequency, and can lie far from the usual one, which rests on the sound waves.", "The dispersion's lines are in the reciprocal axes of the conventional cell, and run from Γ up to the wave that doubles the primitive cell. A point with * is interpolated, which is least sure for the lowest branches, and can make a real mode imaginary. Without the LO–TO splitting, its longitudinal modes may be too low at ζ = 0, and any interpolated point is less sure.", "The remaining notes are on the crystal's structure and ground state.", "r²SCAN+rVV10 puts Cu's and Ag's filled d levels too high, so such a compound's gap is typically 0.6 to 1.1 eV too narrow, and can close."], "caution": "Some of these results are doubtful; see the notes after them.", "values": {"has_imaginary_modes": false, "highest_frequency_cm-1": 305, "optical_frequencies_at_gamma_cm-1": [33, 33, 43, 43, 52, 52, 84, 100, 149, 204, 204, 219, 219, 219, 223, 223, 231, 258, 277, 277, 292], "frequencies_at_zone_boundary_cm-1": {"Z": [20, 20, 32, 32, 41, 41, 46, 52, 52, 57, 109, 151, 204, 204, 218, 219, 219, 223, 223, 240, 277, 277, 279, 291], "M": [26, 49, 49, 55, 57, 67, 70, 70, 130, 130, 168, 168, 195, 210, 222, 226, 226, 228, 244, 247, 269, 269, 283, 297], "X": [29, 36, 38, 39, 44, 49, 62, 67, 104, 121, 146, 147, 208, 213, 215, 219, 222, 225, 227, 246, 266, 270, 270, 304], "R": [30, 41, 42, 43, 46, 48, 57, 64, 104, 121, 145, 145, 208, 212, 213, 219, 222, 225, 231, 244, 269, 270, 271, 304], "A": [30, 53, 53, 55, 59, 63, 66, 66, 131, 131, 167, 167, 194, 210, 221, 226, 226, 228, 246, 246, 269, 269, 286, 295]}, "dispersion_cm-1": {"(ζ, 0, 0)": {"ζ = 0": [0, 0, 0, 33, 33, 43, 43, 52, 52, 84, 100, 149, 204, 204, 219, 219, 219, 223, 223, 231, 259, 277, 277, 292], "ζ = 1/8*": [20, 22, 34, 34, 43, 44, 53, 53, 60, 88, 103, 147, 206, 210, 213, 220, 222, 223, 229, 229, 258, 276, 277, 294], "ζ = 1/4*": [31, 34, 40, 43, 45, 52, 55, 65, 78, 100, 117, 146, 206, 208, 220, 220, 224, 225, 228, 235, 260, 273, 275, 300], "ζ = 3/8*": [30, 34, 41, 44, 45, 50, 57, 67, 97, 114, 136, 149, 207, 208, 219, 221, 222, 223, 230, 242, 264, 270, 272, 304], "ζ = 1/2": [29, 36, 38, 39, 44, 49, 62, 67, 104, 121, 146, 147, 208, 213, 215, 219, 222, 225, 227, 246, 266, 270, 270, 304]}, "(ζ, ζ, 0)": {"ζ = 0": [0, 0, 0, 33, 33, 43, 43, 52, 52, 84, 100, 149, 204, 204, 219, 219, 219, 223, 223, 231, 259, 277, 277, 292], "ζ = 1/8*": [24, 28, 35, 43, 50, 53, 55, 63, 64, 90, 105, 145, 208, 211, 212, 221, 223, 225, 228, 232, 258, 273, 280, 296], "ζ = 1/4": [31, 39, 44, 50, 59, 60, 71, 78, 102, 108, 123, 145, 201, 217, 218, 220, 224, 233, 236, 238, 261, 265, 285, 304], "ζ = 3/8*": [30, 48, 51, 55, 59, 62, 71, 72, 124, 126, 148, 159, 199, 213, 220, 223, 227, 233, 242, 243, 265, 266, 285, 303], "ζ = 1/2": [26, 49, 49, 55, 57, 67, 70, 70, 130, 130, 168, 168, 195, 210, 222, 226, 226, 228, 244, 247, 269, 269, 283, 297]}, "(0, 0, ζ)": {"ζ = 0": [0, 0, 0, 33, 33, 43, 43, 52, 52, 84, 100, 149, 204, 204, 219, 219, 219, 223, 223, 231, 259, 277, 277, 292], "ζ = 1/8*": [7, 7, 14, 33, 33, 43, 43, 52, 52, 81, 102, 149, 204, 204, 219, 219, 219, 223, 223, 233, 261, 277, 277, 292], "ζ = 1/4*": [14, 14, 27, 32, 32, 42, 42, 52, 52, 73, 106, 150, 204, 204, 218, 219, 219, 223, 223, 236, 268, 277, 277, 293], "ζ = 3/8*": [18, 18, 32, 32, 39, 41, 41, 52, 52, 63, 108, 151, 204, 204, 218, 219, 219, 223, 223, 239, 275, 277, 277, 292], "ζ = 1/2": [20, 20, 32, 32, 41, 41, 46, 52, 52, 57, 109, 151, 204, 204, 218, 219, 219, 223, 223, 240, 277, 277, 279, 291]}}, "density_of_states": {"bin_width_cm-1": 20, "percent_of_modes": [0, 8, 18, 9, 2, 5, 4, 5, 0, 0, 13, 17, 3, 10, 3, 3]}, "mean_frequency_cm-1": 158, "mean_frequency_by_element_cm-1": {"Ag": 67, "In": 121, "As": 179, "S": 237}, "debye_temperature_of_the_mean_frequency_K": 303, "widest_gap_cm-1": 27, "branch_groups": [{"branches": 12, "range_cm-1": [0, 168], "kinetic_energy_percent": {"In": 57, "Ag": 23, "As": 14}}, {"branches": 8, "range_cm-1": [195, 247], "kinetic_energy_percent": {"As": 53, "S": 24, "In": 21}}, {"branches": 4, "range_cm-1": [258, 305], "kinetic_energy_percent": {"S": 85, "In": 14}}], "zero_point_energy_meV_per_atom": 29.3, "vibrational_free_energy_meV_per_atom": {"50 K": 28, "100 K": 22, "200 K": -2, "298 K": -37, "600 K": -186, "1000 K": -443}, "vibrational_entropy_J_per_K_mol_atoms": {"50 K": 7.1, "100 K": 15.9, "200 K": 29.3, "298 K": 38.4, "600 K": 55.2, "1000 K": 67.8}, "isochoric_heat_capacity_J_per_K_mol_atoms": {"50 K": 9.3, "100 K": 16.2, "200 K": 21.9, "298 K": 23.4, "600 K": 24.6, "1000 K": 24.8}, "isochoric_specific_heat_at_298_K_J_per_g_K": 0.282, "mean_on_site_force_constant_N_per_m": {"Ag": 45, "In": 137, "As": 164, "S": 115}, "rms_displacement_along_one_axis_at_298_K_Å": {"Ag": 0.194, "In": 0.116, "As": 0.107, "S": 0.127}, "rms_displacement_along_one_axis_at_0_K_Å": {"Ag": 0.058, "In": 0.043, "As": 0.043, "S": 0.055}, "rms_displacement_by_axis_at_298_K_Å": {"Ag": {"c": 0.197, "perpendicular to c": 0.192}, "In": {"c": 0.12, "perpendicular to c": 0.114}, "As": {"c": 0.109, "perpendicular to c": 0.106}, "S": {"c": 0.121, "perpendicular to c": 0.13}}}, "structure": {"cell": {"a": 4.205, "c": 11.831}, "sites": [["Ag", "1a", 0, 0, 0], ["In", "1d", 0, 0, 0.5], ["In", "2f", 0.5, 0.5, 0.2386], ["As", "2g", 0, 0.5, 0.3689], ["S", "2g", 0, 0.5, 0.8788]], "relaxed_in": "r²SCAN+rVV10", "starting_structure": "a calculated one, made by putting other elements into a structure from the Materials Project or the Crystallography Open Database and relaxing it with the learned potential PET-OMat"}, "ground_state": {"method": "r²SCAN+rVV10", "program": "dft", "energy_above_hull_meV_per_atom": 42, "magnetic_order": "none"}, "notes_on_the_results": {"notes": ["With so small a gap the electrons are smeared by 0.15 eV, as a metal's are, which can put some of them across it.", "The zone's boundary is listed only where a wave doubles the cell. The softest mode there has 41% of its kinetic energy on In, 31% on Ag and 20% on As, and moves the atoms mostly perpendicular to c. Ag moves furthest."]}, "run_times": {"this_property": ["r²SCAN+rVV10 single point (8 atoms, 576 k-points): 36 s on 4 vCPUs (AMD EPYC).", "r²SCAN+rVV10 single point, 30 runs: from 18 s (8 atoms, 1,024 k-points) to 2.2 min (16 atoms, 512 k-points) on 16 vCPUs (AMD EPYC), summing to 34 min.", "r²SCAN+rVV10 single point, 29 runs: from 32 s (16 atoms, 288 k-points) to 2.4 min (32 atoms, 144 k-points) on 16 vCPUs (AMD EPYC), summing to 41 min.", "phonopy, phonon spectrum and thermal properties from given force constants (8 atoms): 2 s on 4 vCPUs (AMD EPYC).", "phonopy, phonon density of states from given force constants (8 atoms): 2 s on 4 vCPUs (AMD EPYC).", "phonopy, phonon dispersion from given force constants (8 atoms): 1 s on 4 vCPUs (AMD EPYC).", "Together these used 20 vCPU-hours."]}}